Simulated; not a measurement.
{"formula": "CuHgPdO4", "space_group": "Imma", "property": "effective masses", "method": {"name": "r²SCAN without spin–orbit coupling or phonons, as the bare bands' conductivity masses, averaged over each edge's carriers at 300 K", "program": "The DFT code and BoltzTraP2 26.3.1", "known_error": "We have no test on magnets or on bands as narrow as its holes', whose masses depend strongly on the functional, and whose real carriers often hop as small polarons."}, "notes": ["A carrier's mass is the harmonic mean over directions.", "The distance to the next band is the least at one k-point, among the states within 0.1 eV of the edge.", "The masses are averaged over magnetic domains.", "The moments are held in their order, which a real crystal may have lost at 300 K. Another order, even of nearly the same energy, can halve or double a heavy mass.", "The remaining notes are on the crystal's structure and ground state.", "r²SCAN binds monovalent Cu in oxides too weakly against divalent Cu and the metal, by about 0.1 eV for each Cu atom in our test against measurement. So it makes Cu₂O unstable against CuO and Cu, though the real one is stable.", "r²SCAN can choose the wrong magnetic order, or give one to a crystal that really has none."], "caution": "Some of these results are doubtful; see the notes after them.", "values": {"electron_mass_mₑ": 0.44, "electron_masses_by_direction_mₑ": {"along c": 0.33, "along a": 0.39, "along b": 0.77}, "electron_density_of_states_mass_mₑ": 0.45, "effective_density_of_conduction_states_at_300_K_per_cm3": 7.5e+18, "distance_to_the_next_conduction_band_of_its_spin_eV": 0.34, "hole_mass_mₑ": 4.5, "hole_masses_by_direction_mₑ": {"along a": 4.2, "along b": 4.3, "along c": 5.0}, "hole_density_of_states_mass_mₑ": 5.6, "effective_density_of_valence_states_at_300_K_per_cm3": 3.3e+20, "distance_to_the_next_valence_band_of_its_spin_eV": 0.02}, "structure": {"cell": {"a": 5.717, "b": 6.162, "c": 9.777}, "sites": [["Cu", "4c", 0.25, 0.25, 0.25], ["Hg", "4e", 0, 0.25, 0.6627], ["Pd", "4a", 0, 0, 0], ["O", "8h", 0, 0.0432, 0.2047], ["O", "8i", 0.226, 0.25, 0.9993]], "relaxed_in": "r²SCAN", "starting_structure": "a calculated one from the Alexandria database"}, "ground_state": {"method": "r²SCAN", "program": "dft", "energy_above_hull_meV_per_atom": 20, "magnetic_order": "antiferromagnetic"}, "notes_on_the_results": {"notes": ["The gap of these bands, 0.37 eV, is well under HSE06's, 1.72, but HSE06 can overstate the gaps of such compounds, so either may be the nearer.", "The magnetic cell is twice as large as the crystal's primitive cell. That folds the bands, so the next band can be the same one, brought from another wavevector.", "The remaining notes are on the crystal's structure and ground state.", "Without a U, the gap in r²SCAN of a compound with moments on an open d shell can be several times too narrow."]}, "run_times": {"this_property": ["r²SCAN single point with band energies, 7 runs (28 atoms, 128 k-points, spin-polarised): from 35 s (bands at 55 k-points) to 4.3 min (bands at 150 k-points) on 16 vCPUs, summing to 14 min.", "BoltzTraP2, band interpolation and Boltzmann transport (28 atoms, 12 bands, 518 irreducible k-points): 33 s on 4 vCPUs (AMD EPYC).", "Together these used 3.7 vCPU-hours."]}}